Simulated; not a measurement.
{"formula": "MnRuIrAl", "space_group": "F-43m", "property": "magnetic ground state among collinear orders", "method": {"name": "r²SCAN", "program": "dft", "known_error": "On metals of V to Ni other than oxides and halides in our tests, it told rightly whether a magnet has a net moment or is an antiferromagnet in 82 of 96, made strong magnets' net moments 14% too large on average, and gave moments to 13 of 22 that have no magnetic order. Its competing phases and elements may have used any of our builds. Put on one zero, their energies agreed within 0.13 meV per atom in nine of ten, but about one magnetic run in fifty ended in another state."}, "notes": ["The moments are spins alone, and a site's is that within a sphere whose radius is about 0.4 of its atom's shortest bond.", "The values with spin–orbit coupling rest on a further run, with no atom moved and the spins started along c. All the others leave it out.", "Plain r²SCAN's moments in the antiferromagnetic metals that we tested were about right where the measured ones are large, but 1 to 2 μB too high where those are about 2 μB or less. Plain r²SCAN also gives moments, small or large, to many metals that have no magnetic order."], "caution": "Some of these results are doubtful; see the notes after them.", "values": {"magnetic_order": "antiferromagnetic", "kind_of_order_is_decided_in_this_method": true, "net_moment_μB_per_formula_unit": 0.0, "site_moments_μB": {"Mn": [3.43, -3.43], "Ru": [0.09, -0.09], "Ir": [0.12, -0.12]}, "with_spin_orbit": {"sizes_of_spin_moments_μB": {"Mn": 3.43}}, "without_it_on_the_same_k_points": {"sizes_of_spin_moments_μB": {"Mn": 3.43}}, "list_of_orders": [{"order": "the ground state's order (spins opposed in half of the Mn–Mn pairs at 4.23 Å and all at 5.98 Å)", "energy_meV_per_magnetic_atom": -113}, {"order": "parallel spins", "energy_meV_per_magnetic_atom": 0}, {"order": "spins opposed in 2/3 of the Mn–Mn pairs at 4.23 Å and 1/3 at 5.98 Å", "energy_meV_per_magnetic_atom": 23}, {"order": "spins opposed in 2/3 of the Mn–Mn pairs at 4.23 Å and none at 5.98 Å", "energy_meV_per_magnetic_atom": 35}]}, "structure": {"cell": {"a": 5.988}, "sites": [["Mn", "4a", 0, 0, 0], ["Ru", "4c", 0.25, 0.25, 0.25], ["Ir", "4d", 0.75, 0.75, 0.75], ["Al", "4b", 0.5, 0.5, 0.5]], "relaxed_in": "r²SCAN", "starting_structure": "a calculated one from the Alexandria database"}, "ground_state": {"method": "r²SCAN", "program": "dft", "energy_above_hull_meV_per_atom": 0}, "notes_on_the_results": {"notes": ["By their coarse meshes of k-points, the list's energies can be several meV off.", "Spins are opposed in half of the Mn–Mn pairs at 4.23 Å and in all at 5.99 Å. The spins form alternating (111) layers, 3.5 Å apart.", "This is the lowest state found from four collinear starts. The list's distances and energies, per Mn, are from rougher runs with fewer k-points, on the structure relaxed from parallel spins. With the two compared states relaxed and with the full k-points, this state lies 117 meV per Mn below parallel spins."]}}